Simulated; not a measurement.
{"material": "amorphous Al₂Ti₂O₇ on 4H-SiC", "family": "amorphous insulators on GaN and silicon carbide", "design": {"channel": "4H-SiC", "host": "Ti", "guest": "Al", "share": 0.5, "nitrogen": 0}, "what": "one cell of amorphous Al₂Ti₂O₇", "formula": "Al20Ti20O70", "method": "Quenched from the melt with the learned potential PET-MAD, which also gave the vibrations, and relaxed with its cell in r²SCAN (our DFT code). The gap with vibrations is from one snapshot, so its difference from the gap at rest is noisy. A gap is at Γ. It passes over one filled level for every 20 anions, and up to as many empty ones that are spread over fewer than ten atoms. The optical permittivity is from r²SCAN in VASP.", "check_against_measurements": {"summary": "Barriers for holes were compared with 18 photoemission values from three groups, mostly of simple oxides on GaN. A change of insulator within one group's values was 0.63 eV off, against 1.03 eV for predicting no change, but among the metal oxides alone it was hardly better than predicting no change. Barriers for electrons failed the same check (1.6 eV off, no better than no change), and oxynitrides, the interface's own dipole and the other properties are unchecked.", "properties": {"barrier for holes": {"bar": "missed, with an error in a change of 0.63 eV, where 0.5 was allowed and predicting no change gives 1.03", "least_change_taken_as_resolved": "0.65 eV"}}, "failed": {"barrier for electrons": "an error in a change of 1.63 eV, against a bar of 0.50 and 1.60 for predicting no change"}}, "known_limit": "Against 12 measured cases on GaN and SiC, ten of this method's conduction edges were within about 0.8 eV, as often high as low. MgO's was about 3 eV too low, and that of an oxide of Al and Ti 1.5 eV too high. So a change in the barrier for electrons between insulators was no better than predicting none.", "caveats": ["By our own rule, a cell is partly crystallised if its cations' strongest Bragg peak is over half a perfect crystal's. Glassy ones have 0.15 to 0.4 of it, and some lie between.", "The hybrid's gaps of these glasses can miss those of real films by about 2 eV either way. Silica's is 9.9 eV against a measured 8.9 (Afanas'ev and Stesmans, 2000), and MgO's barriers on GaN are 2.3 eV for holes and 0.1 for electrons, against a measured 1.2 and 2.8 (Supardan and colleagues, 2019)."], "quench_ps": 13.8, "partly_crystallised": false, "density_g_cm3": 3.181, "optical_permittivity_zz": 3.76, "gap_ev": {"r2scan": 3.248, "hse06": 4.523, "dielectric_dependent_pbe0": 5.457, "dielectric_dependent_pbe0_with_vibrations": 5.727}, "cations": {"Al": {"anions_around": 4.55, "median_bond_angstrom": 1.8}, "Ti": {"anions_around": 5.2, "median_bond_angstrom": 1.92}}, "largest_force_left_ev_angstrom": 0.026, "structure_from_learned_potential": {"lattice_angstrom": [[11.11, 0.0, 0.0], [0.0, 11.11, 0.0], [0.0, 0.0, 11.11]], "sites_fractional": [["O", 0.4072, 0.7525, 0.2342], ["Al", 0.1767, 0.3619, 0.4348], ["O", 0.8231, 0.0967, 0.0915], ["O", 0.5813, 0.1277, 0.009], ["Al", 0.7366, 0.7182, 0.7237], ["O", 0.3055, 0.8956, 0.7774], ["Al", 0.388, 0.5622, 0.6734], ["O", 0.6522, 0.7103, 0.5898], ["O", 0.6335, 0.9138, 0.0291], ["Ti", 0.0808, 0.9786, 0.2652], ["O", 0.0589, 0.4287, 0.6596], ["Ti", 0.1709, 0.9528, 0.8544], ["O", 0.4855, 0.1238, 0.4678], ["Ti", 0.7341, 0.0471, 0.9667], ["O", 0.4987, 0.9931, 0.2401], ["O", 0.002, 0.65, 0.0876], ["O", 0.416, 0.4379, 0.0341], ["Ti", 0.9025, 0.9433, 0.728], ["Al", 0.5208, 0.1372, 0.3124], ["O", 0.8269, 0.7606, 0.3992], ["O", 0.0911, 0.0034, 0.4264], ["Al", 0.1379, 0.2669, 0.1764], ["Al", 0.5008, 0.749, 0.5324], ["O", 0.2472, 0.3615, 0.8518], ["Ti", 0.4793, 0.8553, 0.7945], ["O", 0.6799, 0.179, 0.3222], ["O", 0.9468, 0.5902, 0.5501], ["O", 0.3088, 0.2774, 0.51], ["Al", 0.7283, 0.8352, 0.4987], ["Ti", 0.4275, 0.6142, 0.9914], ["O", 0.4506, 0.5883, 0.5009], ["O", 0.8318, 0.8231, 0.6463], ["Ti", 0.8745, 0.7369, 0.1969], ["O", 0.5824, 0.806, 0.402], ["O", 0.3475, 0.8071, 0.4452], ["Ti", 0.9626, 0.1236, 0.4888], ["O", 0.1594, 0.1093, 0.8858], ["Ti", 0.1146, 0.5911, 0.5771], ["O", 0.8525, 0.2546, 0.4985], ["Ti", 0.3058, 0.6238, 0.3382], ["O", 0.7821, 0.4654, 0.464], ["Al", 0.7517, 0.3336, 0.8429], ["Ti", 0.4354, 0.3844, 0.8695], ["O", 0.4069, 0.2125, 0.8733], ["O", 0.2284, 0.5644, 0.708], ["O", 0.3612, 0.9696, 0.0429], ["O", 0.8379, 0.3255, 0.2663], ["Ti", 0.1228, 0.5563, 0.0804], ["Ti", 0.2848, 0.829, 0.0675], ["O", 0.2315, 0.3285, 0.2878], ["O", 0.0245, 0.4127, 0.4107], ["O", 0.5419, 0.9967, 0.8224], ["O", 0.5449, 0.1742, 0.6739], ["Al", 0.8426, 0.6087, 0.428], ["O", 0.5917, 0.3427, 0.8554], ["O", 0.8171, 0.3774, 0.7053], ["O", 0.8079, 0.695, 0.0243], ["O", 0.1846, 0.6035, 0.2463], ["O", 0.7181, 0.792, 0.1964], ["O", 0.1512, 0.8586, 0.9876], ["O", 0.9706, 0.8647, 0.2118], ["O", 0.7023, 0.986, 0.5351], ["O", 0.2199, 0.5255, 0.4663], ["Al", 0.2585, 0.2209, 0.9249], ["O", 0.4003, 0.4949, 0.2845], ["O", 0.4068, 0.7218, 0.6694], ["Al", 0.6656, 0.7611, 0.9984], ["Ti", 0.2406, 0.1112, 0.4708], ["Al", 0.9539, 0.4348, 0.2732], ["O", 0.2574, 0.2656, 0.0762], ["O", 0.2191, 0.8791, 0.2224], ["O", 0.6284, 0.5798, 0.3157], ["O", 0.064, 0.1305, 0.1967], ["O", 0.7339, 0.1726, 0.8503], ["O", 0.5654, 0.6584, 0.0741], ["Al", 0.1441, 0.4582, 0.7915], ["Ti", 0.4668, 0.2807, 0.5667], ["Al", 0.5224, 0.4952, 0.3933], ["Ti", 0.9063, 0.4076, 0.5787], ["O", 0.8962, 0.5823, 0.2777], ["O", 0.1554, 0.7496, 0.5775], ["O", 0.4398, 0.5555, 0.8357], ["O", 0.2667, 0.6395, 0.0396], ["O", 0.3, 0.0523, 0.337], ["O", 0.064, 0.519, 0.9148], ["O", 0.8399, 0.6231, 0.7946], ["O", 0.471, 0.2561, 0.2305], ["O", 0.1017, 0.2177, 0.484], ["Al", 0.3647, 0.9039, 0.3059], ["Al", 0.7343, 0.3196, 0.4045], ["Al", 0.5648, 0.0394, 0.5799], ["Ti", 0.823, 0.1579, 0.2401], ["O", 0.9403, 0.0744, 0.6381], ["O", 0.8928, 0.0609, 0.346], ["O", 0.0527, 0.8952, 0.763], ["O", 0.6308, 0.7599, 0.8364], ["O", 0.4334, 0.4044, 0.6742], ["O", 0.575, 0.3573, 0.4549], ["Al", 0.5585, 0.1643, 0.8443], ["Al", 0.5101, 0.0054, 0.0793], ["O", 0.4144, 0.7756, 0.9407], ["O", 0.4857, 0.9038, 0.6151], ["Al", 0.3655, 0.3529, 0.18], ["Ti", 0.5844, 0.7225, 0.2554], ["Ti", 0.2859, 0.8471, 0.6065], ["Ti", 0.8925, 0.5729, 0.9353], ["O", 0.8266, 0.9475, 0.8716], ["O", 0.0522, 0.4047, 0.149], ["O", 0.2601, 0.0099, 0.5914], ["O", 0.8201, 0.43, 0.9493]]}, "structure_after_r2scan": {"lattice_angstrom": [[11.265, -0.31, 0.023], [-0.31, 10.964, -0.16], [0.023, -0.16, 11.071]], "sites_fractional": [["O", 0.4172, 0.7356, 0.2382], ["Al", 0.1724, 0.3598, 0.4329], ["O", 0.8257, 0.1139, 0.083], ["O", 0.5793, 0.1343, 0.0101], ["Al", 0.7369, 0.7254, 0.7285], ["O", 0.3094, 0.8921, 0.7795], ["Al", 0.3911, 0.5592, 0.6729], ["O", 0.6475, 0.7193, 0.5977], ["O", 0.6334, 0.9222, 0.0363], ["Ti", 0.1066, 0.9706, 0.2654], ["O", 0.0565, 0.4275, 0.6602], ["Ti", 0.1711, 0.9495, 0.8463], ["O", 0.4819, 0.1187, 0.4662], ["Ti", 0.7298, 0.0568, 0.9627], ["O", 0.4878, 0.9893, 0.2378], ["O", 0.0045, 0.6431, 0.0894], ["O", 0.4164, 0.4409, 0.0353], ["Ti", 0.9067, 0.952, 0.732], ["Al", 0.5118, 0.1376, 0.3111], ["O", 0.8265, 0.7624, 0.4042], ["O", 0.0743, 0.0048, 0.4266], ["Al", 0.1347, 0.2616, 0.1723], ["Al", 0.5023, 0.7482, 0.5336], ["O", 0.2473, 0.3604, 0.8486], ["Ti", 0.4854, 0.847, 0.7996], ["O", 0.667, 0.1822, 0.3239], ["O", 0.9576, 0.5951, 0.5539], ["O", 0.3063, 0.2695, 0.507], ["Al", 0.7288, 0.8385, 0.5023], ["Ti", 0.4291, 0.6136, 0.9977], ["O", 0.454, 0.583, 0.5051], ["O", 0.8311, 0.8315, 0.6458], ["Ti", 0.8798, 0.7342, 0.1973], ["O", 0.5868, 0.8039, 0.4041], ["O", 0.3501, 0.796, 0.4426], ["Ti", 0.9504, 0.1275, 0.4864], ["O", 0.1545, 0.1067, 0.8805], ["Ti", 0.1227, 0.5878, 0.5793], ["O", 0.8447, 0.2594, 0.5013], ["Ti", 0.3109, 0.618, 0.3357], ["O", 0.7839, 0.4723, 0.4692], ["Al", 0.7479, 0.3427, 0.8445], ["Ti", 0.4371, 0.3862, 0.8654], ["O", 0.404, 0.2119, 0.8714], ["O", 0.2347, 0.5596, 0.7078], ["O", 0.3564, 0.9767, 0.0342], ["O", 0.8313, 0.3298, 0.2692], ["Ti", 0.1221, 0.5506, 0.0767], ["Ti", 0.2796, 0.8288, 0.0505], ["O", 0.2268, 0.3216, 0.2878], ["O", 0.0257, 0.4133, 0.4089], ["O", 0.5454, 0.9971, 0.8245], ["O", 0.5424, 0.1758, 0.6733], ["Al", 0.8562, 0.6145, 0.4338], ["O", 0.5907, 0.349, 0.8574], ["O", 0.8136, 0.3874, 0.7084], ["O", 0.8192, 0.7065, 0.0239], ["O", 0.1908, 0.5901, 0.2415], ["O", 0.7259, 0.7929, 0.1946], ["O", 0.1451, 0.8541, 0.9773], ["O", 0.9835, 0.86, 0.2176], ["O", 0.7027, 0.9921, 0.5348], ["O", 0.2255, 0.5218, 0.4675], ["Al", 0.2569, 0.2209, 0.921], ["O", 0.4005, 0.4855, 0.2869], ["O", 0.4129, 0.7211, 0.6739], ["Al", 0.6773, 0.7705, 0.0084], ["Ti", 0.2224, 0.1044, 0.4749], ["Al", 0.9566, 0.435, 0.2727], ["O", 0.2532, 0.2696, 0.0721], ["O", 0.2304, 0.856, 0.2122], ["O", 0.6277, 0.574, 0.3117], ["O", 0.0841, 0.1111, 0.1927], ["O", 0.7284, 0.1805, 0.8474], ["O", 0.571, 0.6618, 0.0721], ["Al", 0.146, 0.4541, 0.7909], ["Ti", 0.4622, 0.2745, 0.5657], ["Al", 0.5211, 0.4912, 0.3937], ["Ti", 0.9038, 0.413, 0.5819], ["O", 0.9042, 0.5838, 0.2823], ["O", 0.1682, 0.748, 0.584], ["O", 0.4418, 0.5588, 0.8389], ["O", 0.265, 0.6392, 0.0316], ["O", 0.2812, 0.0285, 0.3433], ["O", 0.0631, 0.517, 0.9105], ["O", 0.8395, 0.6331, 0.7945], ["O", 0.4586, 0.2482, 0.2273], ["O", 0.0946, 0.2197, 0.4879], ["Al", 0.3662, 0.889, 0.304], ["Al", 0.7303, 0.3242, 0.4084], ["Al", 0.5666, 0.0423, 0.5757], ["Ti", 0.805, 0.1621, 0.2373], ["O", 0.938, 0.0834, 0.6401], ["O", 0.8815, 0.0755, 0.3385], ["O", 0.0503, 0.8924, 0.7557], ["O", 0.6355, 0.7645, 0.8447], ["O", 0.4336, 0.4016, 0.6769], ["O", 0.5723, 0.3571, 0.4573], ["Al", 0.5551, 0.1671, 0.8454], ["Al", 0.5054, 0.0071, 0.0755], ["O", 0.4203, 0.7794, 0.9445], ["O", 0.4809, 0.9075, 0.6111], ["Al", 0.3619, 0.3496, 0.1806], ["Ti", 0.5915, 0.7179, 0.2563], ["Ti", 0.2979, 0.8534, 0.6095], ["Ti", 0.8975, 0.5824, 0.9318], ["O", 0.8245, 0.9551, 0.8728], ["O", 0.049, 0.3945, 0.1468], ["O", 0.2529, 0.0116, 0.5975], ["O", 0.8188, 0.4405, 0.9538]]}, "run_times": ["r²SCAN and HSE06 on the channel's crystal in our DFT code (8 atoms): 8 s on 16 vCPUs (Intel Xeon).", "melt, quench and vibrations of the glass with PET-MAD, 6 runs (110 atoms): 818 to 1,363 s each on 4 vCPUs (Intel Xeon).", "r²SCAN relaxation of the glass in our DFT code, 6 runs (110 atoms): 114 to 442 s each on 16 vCPUs (AMD EPYC, Intel Xeon).", "levels of the glass in our DFT code, once with HSE06 and twice with dielectric-dependent PBE0, 6 runs (110 atoms): 258 to 387 s each on 16 vCPUs (AMD EPYC, Intel Xeon).", "melt and quench of the insulator on the channel with PET-MAD, 10 runs (290 atoms): 735 to 1,549 s each on 16 vCPUs (AMD EPYC, Intel Xeon).", "r²SCAN relaxation of the stack in our DFT code, 10 runs (386 atoms): 196 to 386 s each on 16 vCPUs (AMD EPYC)."]}